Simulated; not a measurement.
{"formula": "Mg2Si2AsP3", "space_group": "C2", "property": "point defect", "of": {"defect": "Al on Mg's site"}, "method": {"name": "HSE06 supercell at one k-point, with the atoms held where r²SCAN left them after a search in PBEsol, and corrected for its size", "program": "VASP 6.6.1, with our DFT code for the band gap and the permittivities, and pydefect 0.10.1 for the correction", "known_error": "Twenty donors' levels were 0.13 eV from measured ones on average, but the eight deeper than 0.1 eV were 0.3 off and the worst 1.2."}, "notes": ["Charges from +1 to −1 were calculated, in a supercell of 48 atoms whose images lie 10.5 Å apart. There, at one mean-value k-point, away from Γ, VASP relaxed eight defect structures with PBEsol, and then, with r²SCAN, the best at each charge that the defect held. A relaxation stops, often at its first step in the second functional, once it is predicted to gain under 4 meV more in the first or 8 meV in the second, and that gain is counted. One that runs out of steps may have up to 50 meV left. The size correction (after Kumagai and Oba) uses a static permittivity of 10.2 to 10.6 by axis.", "Only the nearest neighbours are listed, so longer bonds may be left out.", "A shallow level's depth isn't the hybrid's own, since the model takes its mass and permittivity from the study in r²SCAN.", "The remaining notes are on the crystal's structure and ground state.", "The gap in r²SCAN is typically 20 to 30% too narrow, by our tests."], "caution": "Some of these results are doubtful; see the notes after them.", "values": {"host_band_gap_eV": 1.93, "stable_charges": [1, 0], "transition_levels": [{"charges": "+1/0", "above_valence_band_eV": 1.89, "below_conduction_band_eV": 0.04, "kind": "shallow donor"}]}, "structure": {"cell": {"a": 11.771, "b": 5.752, "c": 5.788, "beta": 118.86}, "sites": [["Mg", "4c", 0.129, 0, 0.8723], ["Si", "4c", 0.127, 0.512, 0.3821], ["As", "2a", 0, 0.2937, 0], ["P", "2b", 0, 0.7171, 0.5], ["P", "4c", 0.2502, 0.2594, 0.7063]], "relaxed_in": "r²SCAN", "starting_structure": "a calculated one from the Open Quantum Materials Database"}, "ground_state": {"method": "r²SCAN", "program": "our DFT code", "energy_above_hull_meV_per_atom": 3, "magnetic_order": "none"}, "notes_on_the_results": {"notes": ["VASP then ran HSE06 on two of the defect's structures and on the perfect cell, with the atoms held. Those are the states that were stable in r²SCAN or might become so, and the hybrid hasn't tested any other charge. The valence-band top is the perfect cell's highest level, moved by r²SCAN's step from its k-point to the true top, and the gap of 1.9 eV is HSE06's by our DFT code.", "As the Fermi level rises through the gap, the defect's charge goes from +1 to 0. (+1/0) is shallow: no deeper state of its electron was found, and a hydrogen-like model with a calculated band mass of 0.35 free-electron masses binds it by roughly 0.045 eV. No negative state was found to be stable in the gap.", "Counting from the valence-band top, the study from r²SCAN's energies, in the same gap, has (+1/0) shallow, about 0.045 eV from the conduction-band bottom by a hydrogen-like model.", "At a charge of +1, it has 3 P at 2.44 Å and 1 As at 2.51 Å, where Mg had 3 P at 2.55 Å and 1 As at 2.61 Å.", "At a charge of −1 the extra electrons spread widely from each of the search's usual starting structures that settled in PBEsol, whose conduction band lies too low. So four distorted starting structures were relaxed again at a k-point where that band lies 0.29 eV higher. The lowest structure that kept those electrons localised gave no such state back at the usual k-point, with its atoms held. A DX centre isn't ruled out."]}, "run_times": {"this_property": ["Our DFT code, r²SCAN single point (8 atoms, 60 k-points): 11 s on 4 vCPUs (AMD EPYC).", "Our DFT code, HSE06 single point with band energies (8 atoms, 60 k-points, bands at 4 k-points): 62 s on 16 vCPUs (AMD EPYC).", "Our DFT code, r²SCAN single point with band energies (8 atoms, 5×5×5 k-mesh, bands at 4 k-points): 10 s on 4 vCPUs (AMD EPYC).", "Our DFT code, r²SCAN DFPT Γ-point phonons, permittivity and Born charges with their ground state (8 atoms, 96 k-points, further k-points of its own for the field's response): 38 s on 16 vCPUs (AMD EPYC).", "pydefect, finite-size charge corrections, 9 runs: 2 to 3 s each on 4 vCPUs (AMD EPYC), summing to 21 s.", "Its runs, timed or not, include those on the perfect crystal, and the semilocal search for the defect's structures."]}}